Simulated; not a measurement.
{"formula": "PbMnBr6", "space_group": "P-31m", "property": "effective masses", "method": {"name": "r²SCAN+U+rVV10 without spin–orbit coupling or phonons, as the bare bands' conductivity masses, averaged over each edge's carriers at 300 K", "program": "The DFT code and BoltzTraP2 26.3.1"}, "notes": ["A carrier's mass is the harmonic mean over directions.", "The distance to the next band is the least at one k-point, among the states within 0.1 eV of the edge.", "A density-of-states mass is that of one band with both spins which would hold as many carriers.", "Spin–orbit coupling on its heavy atoms can change the masses markedly.", "The moments are held in their order, which a real crystal may have lost at 300 K. Another order, even of nearly the same energy, can halve or double a heavy mass.", "These masses can depend strongly on the U, and with the same U two codes differed by a quarter in one of our tests. Real carriers in such a crystal may hop as small polarons, which are left out.", "Coordinates of k are in the reciprocal axes of the conventional cell.", "The remaining notes are on the crystal's structure and ground state.", "In our tests on five chlorides and bromides, the gap in r²SCAN with a U was up to 1.5 eV too narrow.", "r²SCAN+U+rVV10 can choose the wrong magnetic order, or give one to a crystal that really has none."], "caution": "Some of these results are doubtful; see the notes after them.", "values": {"electron_mass_mₑ": 5.4, "electron_masses_by_direction_mₑ": {"in the ab plane": 4.5, "along c": 8.5}, "electron_density_of_states_mass_mₑ": 10, "effective_density_of_conduction_states_at_300_K_per_cm3": 7.9e+20, "conduction_bottom_at": "L", "distance_to_the_next_conduction_band_of_its_spin_eV": 0.0, "distance_to_the_conduction_bottom_of_the_other_spin_eV": 2.17, "hole_mass_mₑ": 1.0, "hole_masses_by_direction_mₑ": {"in the ab plane": 1.9, "along c": 0.53}, "hole_density_of_states_mass_mₑ": 1.4, "effective_density_of_valence_states_at_300_K_per_cm3": 4.2e+19, "valence_top_at": "near k = (0.33, 0.33, 0.27)", "distance_to_the_next_valence_band_of_its_spin_eV": 0.18, "distance_to_the_valence_top_of_the_other_spin_eV": 0.05}, "structure": {"cell": {"a": 6.487, "c": 7.28}, "sites": [["Pb", "1a", 0, 0, 0], ["Mn", "1b", 0, 0, 0.5], ["Br", "6k", 0.3153, 0, 0.3038]], "relaxed_in": "r²SCAN+U+rVV10 (U = 1.7 eV on Mn)", "starting_structure": "a calculated one from the Alexandria database"}, "ground_state": {"method": "r²SCAN+U+rVV10", "program": "dft", "energy_above_hull_meV_per_atom": 167, "magnetic_order": "ferromagnetic"}, "notes_on_the_results": {"notes": ["HSE06 puts the valence top at A, so the holes' masses may differ from these.", "The gap of these bands, 0.24 eV, is well under HSE06's, 0.81, but HSE06 can overstate the gaps of such compounds, so either may be the nearer.", "The real crystal may be a metal, without these band edges.", "The remaining notes are on the crystal's structure and ground state.", "The crystal's relaxation began in space group C2/m with 8 atoms in the primitive cell, and ended within 0.03 Å of the higher symmetry of space group P-31m."], "on_the_method": {"known_error": "We have no test on magnets or on bands as narrow as its electrons', whose masses depend strongly on the functional and the U, and whose real carriers often hop as small polarons."}}, "run_times": {"this_property": ["r²SCAN+U+rVV10 single point with band energies, 7 runs (8 atoms, 192 k-points, spin-polarised): from 6 s (bands at 1 k-point) to 52 s (bands at 320 k-points) on 16 vCPUs, summing to 3.1 min.", "BoltzTraP2, band interpolation and Boltzmann transport (8 atoms, 8 bands, 569 irreducible k-points): 25 s on 4 vCPUs (AMD EPYC).", "Together these used 52 vCPU-minutes."]}}